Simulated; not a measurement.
{"fragment": "WF6", "formula": "WF6", "covered_by": "F*, 18 in the cell, or 14.5 a nm²", "face": "tetragonal WSi₂(112)", "about": "Part of a network of reactions for the thermal atomic layer deposition of WSi2 on itself. The slab was cut from the crystal at rev-vdW-DF2's lattice (a = 3.226, c = 7.858 Å), and is 8.4 Å thick, with its lowest 57% of atoms held and Si outermost. In rev-vdW-DF2 it had the lowest surface energy of 19 endings of 9 low-index faces that aren't polar, each in its smallest cell, at chemical potentials midway between those of the film's equilibria with its two neighbouring solids. In rev-vdW-DF2's tests of this slab with Cl, CO and an adatom, a finer k-mesh than the energies' moved an energy of adsorption by up to 0.005 eV (0.3%), a wider cell (where the site was the same) by 0.04 eV (2.4%), and more held layers by 0.09 eV (5.5%), where the percentages are of those energies' mean size. Its outer atoms shift off their symmetric places, in patterns that lie within 0.02 eV a cell of one another. The film is taken to be this form of the crystal, though it may grow in another, or be amorphous.", "method": "Plane-wave PAW DFT in our DFT code. rev-vdW-DF2 made the structures and vibrations, from starts that learned potentials proposed, and r²SCAN+rVV10, optB88-vdW and RPBE are single points on those structures. optB88-vdW is close kin to rev-vdW-DF2, so their agreement shows little. RPBE has no dispersion, so it binds large fragments too weakly, to the slab and to each other. A star marks what is adsorbed. Energies are electronic, with no zero-point energy unless they say so. PET-MAD ran with D3 dispersion. The slab is W24Si60, with its lowest 48 atoms held, in a cell of 1.24 nm² by 27.5 Å, with a dipole correction. Its k-mesh is 2×2 shifted for structures and 3×3 for energies, which are extrapolated from a Gaussian smearing of 0.2 eV. Each energy had a search for lower electronic states. rev-vdW-DF2's also tested for a magnet, and the other methods have spin only where it found one. In a bond or a structure the slab's atoms are marked (s) and the layer's (l), and z is from the slab's highest atom under the layer alone. Atoms count as bonded within 1.22 times the sum of their covalent radii plus 0.1 Å, and hollows of different stacking aren't told apart. Wavenumbers are with the slab held still, so by the reduced mass the stretch of a bond to one of its atoms is too low, by up to about half where that atom is much the lighter. The layer is held still too, so the stretch of a heavy atom's bond to one of its light atoms can be several times too low. The layer's copies are spectators, and whatever the equation names is added to them. Every structure has that same count, which stay whole on the slab but are arranged anew, and its energy is taken against the layer alone, as its own search arranged it, which needn't be the lowest way. What is added can squeeze the spectators into the rest of a small cell, which can cost more than on a wide face at this coverage. Only a metal atom that is added, bare or in a complex, may bond to spectators, and not if one of its ligands is their like. Any other bond to one counts as another species, and so as another step. Whether such a layer would form, or last at a process's temperature, isn't tested here.", "the_layer_alone_in_rev-vdW-DF2": {"copies_by_their_bonds": {"F to 1 Si": 12, "F to 1 Si and 1 W": 4, "F to 2 Si": 2}, "it_rebuilds_the_face": "It moves atoms of the slab by up to about 1.5 Å."}, "known_errors": ["Against 9 binding energies of H, O and small molecules on Ru, Rh and Ir, derived from measurements, the mean absolute error was 0.33 eV (29% of the mean size) in rev-vdW-DF2, 0.49 (43%) in r²SCAN+rVV10, 0.33 (29%) in optB88-vdW and 0.29 (25%) in RPBE. In rev-vdW-DF2, all of them were too strong. RPBE's error is mostly that of NH₃ and two alkanes, which it binds too weakly or not at all. In rev-vdW-DF2, 7 differences between them of over 0.2 eV (0.61 on average) were 25% off, and 100% had the right sign. So rev-vdW-DF2 missed our pass mark (0.2 eV and 25%, with differences under 50% off and 85% right in sign). Trends between faces are barely tested. No measured case had a halogen, a precursor or a large ligand, or was on Mo or a compound.", "In all 26 whole reactions that were checked against tabulated enthalpies (of metal halides, carbonyls and RuO₄), all four methods put the way from the gaseous precursor to the film too far uphill, by a mean 1.6 to 1.9 eV a molecule (47% to 57% of the mean size). Their spread doesn't show this error, and how it's shared among the steps is unknown.", "That check is of clean faces. Among spectators only two values were checked, water's binding among O on Ru and CO's barrier to burning among O on Rh (with 0.44 of a layer, against the measured 0.5), and the mean absolute error was 0.18 eV (20% of the mean size) in rev-vdW-DF2, 0.33 (37%) in r²SCAN+rVV10, 0.18 (21%) in optB88-vdW and 0.27 (30%) in RPBE. These are too few for a pass.", "A lower arrangement may exist. A fragment that is no step's reactant has seldom had such a start.", "Of 161 random states and tops on covered faces, a search twice as long from another seed found one lower by over 0.1 eV for 29 (18%), by 1.12 eV at most, and only a higher one for 25. It found one for 1 of the 2 that had none.", "In 14 random cases with no spin in the narrower cells, VASP's r²SCAN+rVV10 gave the saddles' heights over their two ends within 0.008 eV of this program's on average (1.0% of their mean size), and 0.04 eV at worst."], "search": "The learned potential PET-MAD relaxed 112 starts, and then 192 changes to the lowest. The starts brought the free molecule down onto the layer or into a hole in it, or took its poses from the clean face, so a lower form may lie behind a barrier. Some were set aside, as one of the slab's atoms left its site (16 starts); a spectator rose out of contact with the slab (2 starts); it bonded to a spectator (1 start). Another learned potential relaxed the lowest again. DFT relaxed 4 of the proposed structures.", "reaction": "WF6(g) → WF6*", "its_energy_eV": {"covered": {"rev-vdW-DF2": -0.38, "r²SCAN+rVV10": -0.48, "optB88-vdW": -0.55, "RPBE": 0.16, "range": "0.71 eV, 181% of their mean size (0.17 eV without RPBE)", "signs": "differ, but only by RPBE's"}, "clean": {"rev-vdW-DF2": -0.97, "r²SCAN+rVV10": -1.44, "optB88-vdW": -1.13, "RPBE": -0.26}}, "rise_from_the_clean_face_eV": {"rev-vdW-DF2": 0.59, "r²SCAN+rVV10": 0.96, "optB88-vdW": 0.58, "RPBE": 0.42, "range": "0.54 eV, 85% of their mean size (0.38 eV without RPBE)", "signs": "agree"}, "in_rev-vdW-DF2": {"bonded": "no bond to the slab", "bonded_on_the_clean_face": "F to 1 Si (×2)", "bonds_to_the_slab_Å": "none, and the nearest contact is 2.88 Å", "own_bonds_Å": {"W1–F2": 1.85, "W1–F3": 1.88, "W1–F4": 1.85, "W1–F5": 1.84, "W1–F6": 1.85, "W1–F7": 1.85}, "bader_charge_e": -0.01, "bader_charges_e": {"W1": 3.36, "F2": -0.56, "F3": -0.61, "F4": -0.55, "F5": -0.55, "F6": -0.55, "F7": -0.55}, "work_function_eV": {"the_layer_alone": 6.54, "with_it": 6.32}, "wavenumbers_cm-1": "14 20 28 31 42 48 127 137 142 236 237 239 298 299 302 621 658 683 684 690 730", "to_the_nearest_spectators_Å": ["F3–F(l) 2.95", "F7–F(l) 2.97", "F3–F(l) 2.98"], "structure_Å": "W1 0.00 0.00 2.99; F2 -1.41 1.17 2.74; F3 0.15 -0.15 1.13; F4 1.20 1.40 2.96; F5 -0.15 0.16 4.82; F6 1.39 -1.20 3.17; F7 -1.20 -1.41 3.00; F(l) -2.27 0.60 -0.39; F(l) -1.39 -3.71 1.13; F(l) -1.67 -1.82 -0.53"}, "notes": ["WF6* is bound differently on the clean face (F to 1 Si (×2)), so the two faces' values are of unlike states."], "doubts": ["Some of these results are doubtful; see the notes after them."], "notes_on_the_results": {"doubts": ["WF6*, with the layer, moves an atom of the slab by about 1.48 Å, so it doesn't simply lie on the face as that was cut."]}, "run_times": ["a search for a fragment's layers with the learned potential PET-MAD (113 atoms): 4,293 s on 16 vCPUs (AMD EPYC).", "anneals by molecular dynamics, and relaxations with a learned potential, and not DFT (102 atoms): 101 s on one shared H100.", "relaxations with a learned potential, and not DFT, 2 runs (102 to 109 atoms): 2 s each on one shared H100.", "rev-vdW-DF2 relaxation of a slab in our DFT code, 9 runs (102 to 109 atoms): 96 to 555 s each on 16 vCPUs (AMD EPYC, Intel Xeon).", "rev-vdW-DF2 single point on a slab in our DFT code, with a search for lower electronic states, 6 runs (102 to 109 atoms): 22 to 283 s each on 16 vCPUs (AMD EPYC).", "a search for a fragment's poses with the learned potential PET-MAD (91 atoms): 800 s on 16 vCPUs (AMD EPYC).", "a search for a fragment's poses among spectators with the learned potential PET-MAD (109 atoms): 1,540 s on 16 vCPUs (AMD EPYC).", "r²SCAN+rVV10 single point on a slab in our DFT code, with a search for lower electronic states, 3 runs (102 to 109 atoms): 134 to 359 s each on 16 vCPUs (AMD EPYC, Intel Xeon).", "optB88-vdW single point on a slab in our DFT code, with a search for lower electronic states, 3 runs (102 to 109 atoms): 37 to 49 s each on 16 vCPUs (AMD EPYC, Intel Xeon).", "RPBE single point on a slab in our DFT code, with a search for lower electronic states, 3 runs (102 to 109 atoms): 39 to 115 s each on 16 vCPUs (AMD EPYC, Intel Xeon).", "rev-vdW-DF2 force constants of an adsorbate by finite differences in our DFT code, 2 runs (109 atoms): 393 to 574 s each on 16 vCPUs (Intel Xeon)."]}